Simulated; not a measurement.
{"formula": "Na3Mg2PaTe6", "space_group": "C2/m", "property": "orbital make-up of the electronic states", "method": {"name": "r²SCAN+rVV10, with Löwdin's projections of the states", "program": "our DFT code", "known_error": "In our tests on 61 crystals, our DFT code and VASP agreed within 0.05 eV on a centre and 1 point on a share nine times in ten, but another choice of orbitals often changes a share by 10 to 60% of itself, and typically moves a centre by 0.1 eV, or by 0.3 for an early metal's d and 0.7 for a metal's p."}, "notes": ["Our DFT code projects the states on free atoms' orbitals, made orthogonal by Löwdin's method, and our own script averages over energy, so counts and shares are approximate.", "A shell's centre is the mean energy of the middle 80% of its filled states, over all its element's atoms, and its marks are the means around their 10% and 90% points. Its count includes its share of the bonds, so a formally empty shell has one too.", "Energies are from the valence-band top, and states are counted down to −12 eV, or −17 for Pa 6d, Te 5s and Te 5p. A shell may have gaps between its marks, so its centre is a mean and needn't be a level. Weight in a distant band can pull a mark far out, and the centre too.", "In reality the 5f states of Pa are much changed by spin–orbit coupling and by correlation, which are left out, so their figures are only a rough guide.", "The shares of the highest filled and the lowest empty state are means over any states that are degenerate with them. Those within 0.3 eV can differ, since a flatter band nearby can outweigh that state.", "The rest of the states lies in shells that aren't named, such as most elements' outer s, or in no orbital, as between the atoms. Most metals' empty p shells aren't projected on, so their neighbours' counts and shares take in part of that weight.", "The d shell of Pa is wide enough to take in part of the neighbours' states, so its weight in the filled states can be too high.", "These states are calculated without spin–orbit coupling, which would split Te 5p.", "The remaining notes are on the crystal's structure and ground state.", "Few compounds of Pa have been made, so a missing competing phase is likelier than usual.", "The gap in r²SCAN+rVV10 is typically 20 to 30% too narrow, by our tests.", "With spin–orbit coupling a gap in r²SCAN+rVV10 is usually too narrow, so it needn't be nearer the real one than the gap without."], "values": {"filled_shells": {"Pa 6d": {"electrons_per_atom": 2.8, "centre_eV": null, "lower_mark_eV": null, "upper_mark_eV": -1.1}, "Pa 5f": {"electrons_per_atom": 1.7, "centre_eV": -0.76, "lower_mark_eV": -2.0, "upper_mark_eV": -0.2}, "Te 5s": {"electrons_per_atom": 1.8, "centre_eV": -9.99, "lower_mark_eV": -10.5, "upper_mark_eV": -8.8}, "Te 5p": {"electrons_per_atom": 4.9, "centre_eV": -1.54, "lower_mark_eV": -3.1, "upper_mark_eV": -0.3}}, "shares_within_0.3_eV_of_the_valence_band_top_percent": {"Te 5p": 86, "Pa 5f": 11, "Pa 6d": 1, "the rest": 2}, "shares_within_0.3_eV_of_the_conduction_band_bottom_percent": {"Pa 5f": 94, "Te 5p": 4, "the rest": 2}, "shares_of_the_highest_filled_state_percent": {"Te 5p": 98, "the rest": 1}, "shares_of_the_lowest_empty_state_percent": {"Pa 5f": 99, "the rest": 1}}, "structure": {"cell": {"a": 7.423, "b": 12.849, "c": 7.829, "beta": 108.43}, "sites": [["Na", "2a", 0, 0, 0], ["Na", "4g", 0, 0.3351, 0], ["Mg", "4h", 0, 0.167, 0.5], ["Pa", "2d", 0, 0.5, 0.5], ["Te", "4i", 0.2397, 0, 0.7266], ["Te", "8j", 0.2435, 0.3322, 0.7281]], "relaxed_in": "r²SCAN+rVV10", "starting_structure": "a calculated one from the Alexandria database"}, "ground_state": {"method": "r²SCAN+rVV10", "program": "our DFT code", "energy_above_hull_meV_per_atom": 0, "magnetic_order": "none"}, "notes_on_the_results": {"notes": ["Part of Pa 6d lies far down, among the s bands, which pull its lower mark down to −10.1 eV, and can pull its centre too, which comes out at −3.21 eV, so neither is given as a value."]}, "run_times": {"this_property": ["Our DFT code, r²SCAN+rVV10 single point with density of states (12 atoms, 4×4×4 k-mesh, 648-point k-mesh for the density of states): 71 s on 16 vCPUs (Intel Xeon)."]}}